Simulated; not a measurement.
{"formula": "Cu2ZnSiTe4", "space_group": "I-42m", "property": "piezoelectric response", "method": {"name": "r²SCAN+rVV10, from the Berry phases and stresses of strained cells, the Born charges and the vibrations at Γ, at 0 K, with the response to a field in r²SCAN", "program": "dft", "known_error": "In our tests of r²SCAN on three crystals like wurtzite, d₃₃ was 2 to 20% from the measured one, and a soft crystal's coefficients, or those whose electrons' and atoms' parts largely cancel, can be much further off."}, "notes": ["The coefficients are the independent ones of one domain, in Voigt's notation, with x along a and y in the plane of a and b. e is for a held strain, and d for a free crystal.", "The values leave out spin–orbit coupling.", "The remaining notes are on the crystal's structure and ground state.", "r²SCAN+rVV10 puts Cu's and Ag's filled d levels too high, so such a compound's gap is typically 0.6 to 1.1 eV too narrow, and can close.", "With spin–orbit coupling a gap in r²SCAN+rVV10 is usually too narrow, so it needn't be nearer the real one than the gap without."], "caution": "Some of these results are doubtful; see the notes after them.", "values": {"largest_longitudinal_e_C_per_m2": 0.09, "largest_longitudinal_d_pC_per_N": 1.1, "largest_shear_d_pC_per_N": 2.6, "size_of_hydrostatic_d_pC_per_N": 0.0, "largest_longitudinal_g_mV_m_per_N": 10.0, "largest_thickness_coupling_k2_percent": 0.1, "largest_shear_thickness_coupling_k2_percent": 0.1, "largest_clamped_film_e31f_C_per_m2": 0.1, "largest_harvesting_figure_GPa": 0.1, "e_C_per_m2": {"e14": 0.06, "e36": 0.1}, "d_pC_per_N": {"d14": 1.6, "d36": 2.6}, "elastic_constants_GPa": {"C11": 83.6, "C12": 47.5, "C13": 48.6, "C33": 83.4, "C44": 38.3, "C66": 37.2}}, "structure": {"cell": {"a": 5.948, "c": 11.838}, "sites": [["Cu", "4d", 0, 0.5, 0.25], ["Zn", "2a", 0, 0, 0], ["Si", "2b", 0, 0, 0.5], ["Te", "8i", 0.2423, 0.2423, 0.3703]], "relaxed_in": "r²SCAN+rVV10", "starting_structure": "a calculated one from the Materials Project"}, "ground_state": {"method": "r²SCAN+rVV10", "program": "dft", "energy_above_hull_meV_per_atom": 9, "magnetic_order": "none"}, "notes_on_the_results": {"notes": ["The longitudinal e is largest in size along (x, y, z) = (0.58, 0.58, 0.58), at +0.09 C/m². Of that, +0.62 comes from the electrons with the atoms held, and −0.53 from the atoms' shifts.", "A plate's most nearly longitudinal thickness vibration has a coupling k² of up to 0.1%, with the plate's normal along (x, y, z) = (0.58, 0.58, 0.58). Along it, the static permittivity with the cell held is 12.7, and the stiffness against stretching is 111 GPa. A shear thickness vibration's k² is up to 0.1%, with the normal along (x, y, z) = (0.71, 0.00, 0.70).", "In a film that its substrate holds in the plane, the transverse coefficient e₃₁,f, which is the charge on its faces for a stretch in the plane, is up to 0.10 C/m² in size, with the film's normal along c. The harvesting figure e₃₁,f²/ε is up to 0.1 GPa, with the normal along c, where the film's relative permittivity is 12.6.", "In size, the largest longitudinal d is 1.1 pC/N, along (x, y, z) = (0.58, 0.58, 0.58). The largest voltage coefficient g of a plate with electrodes on its faces, which is d over the free crystal's permittivity, both along its normal, is 10.0 mV m/N, along (x, y, z) = (0.58, 0.58, 0.58). The largest shear coefficient of any cut is 2.6 pC/N in size, with the field along c, and the shear in the plane normal to the field. The crystal isn't polar, so an equal pressure on all sides gives no polarisation.", "The electrons' and the atoms' parts largely cancel, so e and the figures that follow from it are rough."]}, "run_times": {"this_property": ["r²SCAN+rVV10 finite-difference Γ-point phonons with their ground state (8 atoms, 200 k-points): 4.2 min on 16 vCPUs (Intel Xeon).", "r²SCAN DFPT permittivity and Born charges with their ground state (8 atoms, 200 k-points, 1,344-point k-mesh for the field's response in a reduced basis): 8.1 min on 16 vCPUs (AMD EPYC).", "r²SCAN+rVV10 single point with Berry-phase polarisation (8 atoms, 8×8×8 k-mesh): 2.6 min on 4 vCPUs (Intel Xeon).", "r²SCAN+rVV10 single point with Berry-phase polarisation, 4 runs (8 atoms, 8×8×8 k-mesh): 56 to 89 s each on 16 vCPUs (Intel Xeon), summing to 4.7 min.", "Together these used 4.7 vCPU-hours."]}}